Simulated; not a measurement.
{"formula": "Ba3Ir(CN)3", "space_group": "P6_3/m", "property": "point defect", "of": {"defect": "P on N's site"}, "method": {"name": "HSE06 supercell at one k-point, with the atoms held where r²SCAN left them after a search in PBEsol, and corrected for its size", "program": "VASP 6.6.1, with our DFT code for the band gap and the permittivities, and pydefect 0.10.1 for the correction", "known_error": "This sort of defect wasn't checked systematically, but donors' levels deeper than 0.1 eV were 0.3 eV from measured ones on average, and anion vacancies' 0.5 eV."}, "notes": ["Charges from +2 to −2 were calculated, in a supercell of 60 atoms whose images lie 10.9 Å apart. There, at one mean-value k-point, away from Γ, VASP relaxed 16 defect structures with PBEsol, and then, with r²SCAN, the best at each charge that the defect held. A relaxation stops, often at its first step in the second functional, once it is predicted to gain under 4 meV more in the first or 8 meV in the second, and that gain is counted. One that runs out of steps may have up to 50 meV left. The size correction (after Kumagai and Oba) uses a static permittivity of 11.6 to 14.3 by axis.", "An electron that might trap itself beside it wasn't sought. Only the nearest neighbours are listed, so longer bonds may be left out."], "caution": "Some of these results are doubtful; see the notes after them.", "values": {"host_band_gap_eV": 1.14, "stable_charges": [0], "transition_levels": []}, "structure": {"cell": {"a": 9.267, "c": 5.793}, "sites": [["Ba", "6h", 0.3757, 0.0715, 0.25], ["Ir", "2c", "1/3", "2/3", 0.25], ["C", "6h", 0.1477, 0.6994, 0.25], ["N", "6h", 0.0303, 0.7262, 0.25]], "relaxed_in": "r²SCAN", "starting_structure": "a calculated one from the Materials Project"}, "ground_state": {"method": "r²SCAN", "program": "our DFT code", "energy_above_hull_meV_per_atom": 0, "magnetic_order": "none"}, "notes_on_the_results": {"notes": ["VASP then ran HSE06 on two of the defect's structures and on the perfect cell, with the atoms held. Those are the states that were stable in r²SCAN or might become so, and the hybrid hasn't tested any other charge. The valence-band top is the perfect cell's highest level, moved by r²SCAN's step from its k-point to the true top, and the gap of 1.1 eV is HSE06's by our DFT code. These values leave out spin–orbit coupling, which hardly changes the ground state's gap.", "The defect is neutral at every Fermi level, with no level found in the gap. No positive state was found to be stable in the gap. No negative state was found to be stable in the gap (though the crossing (0/−1) lies only 0.14 eV inside the conduction band).", "Counting from the valence-band top, the study from r²SCAN's energies, in the same gap, has no level in the gap.", "At a charge of 0, it has 1 C at 1.69 Å, where N had 1 C at 1.23 Å, and lies 0.7 Å off the site.", "At a charge of 0, HSE06 leaves a force of 0.7 eV/Å, net of any in the perfect cell, on an atom, so that state might gain up to some tenths of an eV by relaxing.", "The remaining notes are on the crystal's structure and ground state.", "At its size, the gap in r²SCAN is typically 20 to 40% too narrow, by our tests, and can be under half the real one."]}, "run_times": {"this_property": ["Our DFT code, r²SCAN single point (20 atoms, 36 k-points): 18 s on 4 vCPUs (AMD EPYC).", "Our DFT code, HSE06 single point with band energies (20 atoms, 45 k-points, bands at 2 k-points): 2.6 min on 16 vCPUs (AMD EPYC).", "Our DFT code, HSE06 single point (20 atoms, 45 k-points): 1.8 min on 16 vCPUs (AMD EPYC).", "Our DFT code, r²SCAN single point with band energies (20 atoms, 80 k-points, bands at 4 k-points): 19 s on 4 vCPUs (AMD EPYC).", "Our DFT code, r²SCAN DFPT Γ-point phonons, permittivity and Born charges with their ground state (20 atoms, 96 k-points, further k-points of its own for the field's response): 99 s on 16 vCPUs (AMD EPYC).", "pydefect, finite-size charge corrections, 19 runs: 1 to 3 s each on 4 vCPUs (AMD EPYC), summing to 41 s.", "Its runs, timed or not, include those on the perfect crystal, and the semilocal search for the defect's structures."]}}